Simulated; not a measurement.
{"formula": "Co5FeS8", "space_group": "F-43m", "property": "lattice thermal conductivity", "of": {"temperature_K": 300}, "method": {"name": "the phonons' Boltzmann equation with three-phonon, four-phonon and isotope scattering but none by electrons or spins, and wave-like tunnelling between branches, on forces from r²SCAN", "program": "The DFT code, phono3py 4.13 and FourPhonon 1.3, with our own scripts for the force constants", "known_error": "In our test of r²SCAN near 300 K on 44 crystals that are bonded in three dimensions, it lay typically 13% above single crystals' measured values and 50% above polycrystals', and one in ten was off by a factor of 2. None of those was a metal or a magnet, or held hydrogen."}, "notes": ["The conductivity is a mean over directions, for the perfect lattice as it is at 0 K, whether or not that survives to this temperature.", "The force constants were fitted to the forces in 56 randomly displaced supercells, without the long-range forces of Born charges, which need a gap.", "The forces are those of the ferrimagnetic state that was calculated, at 0 K. Heat that the spins carry is left out, and so is their scattering of phonons. That scattering would lower the lattice's part, above all where the spins are disordered.", "In r²SCAN the crystal has no gap, or one of under 0.1 eV. Heat that electrons carry, which is most of a good metal's, is left out, and so is their scattering of phonons. In our test, InAs, InSb and black phosphorus, whose calculated gaps are under 0.1 eV, came within 13% of their measured conductivities. Cu, TiC and θ-TaN came within 15% of the lattice's part in published calculations that have that scattering, but W was 4 times as high. Al was about 2 to 3.5 times as high as published even without it. TiN, HfN, TaC and NbC, which were checked for their high values, were 4 to 9 times as high as published lattice parts.", "The strongest bonds set the cubic forces' share, which says little of a loosely held atom.", "The carriers' medians are weighted by the heat that each mode carries, and that of the free path needn't be the product of the other two. These medians follow whichever modes still carry the heat, so more scattering can raise them.", "Branches are counted from the lowest at each wavevector.", "The phonons' mesh has 729 wavevectors, and a listed mode's share of the heat is that of all its equivalent wavevectors together. The modes nearest Γ also stand for the longer waves that the mesh misses, so their shares, and those of the lowest frequencies, depend on the mesh.", "Tunnelling between branches is in the conductivity, and is left out of the shares of the heat and of the medians.", "The crystal is taken as perfectly ordered, and any mixing of its elements on one kind of site, as in a solid solution, would usually lower the conductivity, and greatly if their masses differ widely.", "An element's sites are numbered in the order in which the structure lists them.", "The heat capacity and the diffusivity too are the vibrations' alone.", "The supercells' electrons are smeared by 0.2 eV, which weakens any anomaly that comes from the Fermi surface.", "Wavevectors q are in the reciprocal axes of the conventional cell.", "The remaining notes are on the crystal's structure and ground state.", "r²SCAN's large moments can open a gap in a chalcogenide or pnictide of Fe, Co or Ni that is really a metal, as FeSe is, though a real gap may also be over twice as wide.", "r²SCAN can choose the wrong magnetic order, or give one to a crystal that really has none."], "caution": "The crystal's structure or ground state is in some doubt; see the notes after the results.", "structure": {"cell": {"a": 9.485}, "sites": [["Co", "4a", 0, 0, 0], ["Co", "16e", 0.625, 0.625, 0.625], ["Fe", "4c", 0.25, 0.25, 0.25], ["S", "16e", 0.3877, 0.3877, 0.3877], ["S", "16e", 0.863, 0.863, 0.863]], "relaxed_in": "r²SCAN", "starting_structure": "a calculated one from the Alexandria database"}, "values": {"conductivity_W_per_m_K": 21, "isotopically_pure_conductivity_W_per_m_K": 21, "conductivity_in_100_nm_grains_W_per_m_K": 9.8, "frequency_below_which_heat_is_carried_in_100_nm_grains_cm-1": {"50%": 97, "90%": 233}, "percent_of_heat_by_the_lowest_three_branches_in_100_nm_grains": 68, "lattice_thermal_diffusivity_mm2_per_s": 9.1, "isochoric_heat_capacity_MJ_per_m3_K": 2.35, "heat_carriers": {"median_free_path_nm": 110, "median_speed_km_per_s": 3.3, "median_lifetime_ps": 27, "percent_of_heat_capacity_that_carries_half_the_heat": 1.0}, "frequency_below_which_heat_is_carried_cm-1": {"50%": 73, "90%": 181}, "percent_of_heat_by_frequency_cm-1": {"0 to 25": 9, "25 to 50": 27, "50 to 75": 15, "75 to 100": 21, "100 to 125": 12, "125 to 150": 3, "150 to 175": 2, "175 to 200": 3, "200 to 225": 2, "225 to 250": 2, "over 250": 4}, "percent_of_heat_by_branch": {"1": 25, "2": 32, "3": 28, "4": 1, "5": 2, "6": 0, "7 to 42": 13}, "modes_that_carry_the_most_heat": [{"branch": 3, "at": "q = (1/9, 1/9, 1/9)", "equivalent_wavevectors": 8, "frequency_cm-1": 43, "speed_km_per_s": 6.2, "lifetime_ps": 110, "percent_of_heat": 7.9}, {"branch": 2, "at": "q = (1/9, 1/9, 1/9)", "equivalent_wavevectors": 8, "frequency_cm-1": 23, "speed_km_per_s": 3.3, "lifetime_ps": 210, "percent_of_heat": 4.3}, {"branch": 1, "at": "q = (1/9, 1/9, 1/9)", "equivalent_wavevectors": 8, "frequency_cm-1": 23, "speed_km_per_s": 3.3, "lifetime_ps": 210, "percent_of_heat": 4.3}, {"branch": 3, "at": "q = (1/3, 1/9, 1/9)", "equivalent_wavevectors": 24, "frequency_cm-1": 78, "speed_km_per_s": 5.8, "lifetime_ps": 27, "percent_of_heat": 3.5}, {"branch": 3, "at": "q = (2/9, 2/9, 0)", "equivalent_wavevectors": 12, "frequency_cm-1": 68, "speed_km_per_s": 5.9, "lifetime_ps": 42, "percent_of_heat": 3.1}, {"branch": 3, "at": "q = (2/9, 0, 0)", "equivalent_wavevectors": 6, "frequency_cm-1": 47, "speed_km_per_s": 6.0, "lifetime_ps": 64, "percent_of_heat": 2.9}, {"branch": 2, "at": "q = (2/9, 0, 0)", "equivalent_wavevectors": 6, "frequency_cm-1": 28, "speed_km_per_s": 3.5, "lifetime_ps": 170, "percent_of_heat": 2.8}, {"branch": 1, "at": "q = (2/9, 0, 0)", "equivalent_wavevectors": 6, "frequency_cm-1": 28, "speed_km_per_s": 3.5, "lifetime_ps": 170, "percent_of_heat": 2.8}], "heat_capacity_weighted_anharmonic_linewidth_percent_of_frequency": 0.52, "cubic_forces_at_classical_thermal_displacements_percent_of_harmonic": 17, "four_phonon_percent_of_heat_carrying_phonons_scattering": 4, "tunnelling_percent_of_conductivity": 1}, "ground_state": {"method": "r²SCAN", "program": "dft", "energy_above_hull_meV_per_atom": 11, "magnetic_order": "ferrimagnetic", "kind_of_order_is_decided_in_this_method": false}, "notes_on_the_results": {"notes": ["The conductivity would be 4% higher without four-phonon scattering, and 1% lower in the relaxation-time approximation.", "Our own correction for the longest sound waves, which phono3py's mesh samples poorly, gives 13% of the conductivity.", "The grains' walls are taken to scatter every phonon. The conductivity in grains includes 0.30 W/(m K) of tunnelling, which was calculated again with the walls' scattering added to the modes' widths.", "By the fitted force constants, the lowest optical mode at Γ is 153 cm⁻¹, with 42% of its kinetic energy on Fe, 36% on Co (36% on Co1) and 22% on S (12% on S1); and the lowest mode of the waves that double the cell, at L, is 84 cm⁻¹, moving the atoms mostly across the wavevector, with 46% of its kinetic energy on Co (39% on Co2) and 44% on S (24% on S1 and 20% on S2). A mode can be low because its atoms are heavy, so these shares needn't show which atom is held most loosely.", "A separate calculation of its harmonic spectrum, by frozen waves, found no imaginary mode at its own wavevectors.", "The remaining notes are on the crystal's structure and ground state.", "The magnetic order is undecided, since the states that were compared may fill their orbitals differently.", "A distortion to a lower symmetry strains the crystal by up to 0.3% and shifts atoms by up to 0.01 Å, which is averaged out in the structure that is given."]}, "run_times": {"this_property": ["Drawing of randomly displaced supercells: 1 s on 4 vCPUs (AMD EPYC).", "r²SCAN single point, 60 runs (spin-polarised): from 68 s (42 atoms, 36 k-points) to 8.8 min (70 atoms, 24 k-points) on 16 vCPUs (AMD EPYC), summing to 3.3 h.", "phono3py and FourPhonon, phonon Boltzmann transport with three-phonon scattering and randomly sampled four-phonon processes, after a fit of force constants to given forces (14 atoms, 729 three-phonon q-points): 2.0 min on 16 vCPUs (AMD EPYC).", "Together these used 53 vCPU-hours."]}}